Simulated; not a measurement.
{"material": "amorphous Er₀.₅Sc₀.₅O₀.₉₁N₀.₃₉ on GaAs", "family": "amorphous insulators on silicon, germanium and other cubic channels", "design": {"channel": "GaAs", "host": "Sc", "guest": "Er", "share": 0.5, "nitrogen": 0.3}, "what": "one cell of amorphous Er₀.₅Sc₀.₅O₀.₉₁N₀.₃₉", "formula": "Er23Sc23N18O42", "method": "Quenched from the melt with the learned potential PET-MAD, which also gave the vibrations, and relaxed with its cell in r²SCAN (our DFT code). The gap with vibrations is from one snapshot, so its difference from the gap at rest is noisy. A gap is at Γ. It passes over one filled level for every 20 anions, and up to as many empty ones that are spread over fewer than ten atoms. The optical permittivity is from r²SCAN in VASP.", "check_against_measurements": {"summary": "This method failed its check, against internal photoemission from one group on 12 channels and photoemission from seven groups on silicon. Between channels, a change in the insulator's conduction edge over the channel's valence edge was 0.68 eV off (root mean square), where 0.5 was allowed and predicting no change gives 0.70. A change of insulator was 0.69 eV off for electrons, against 0.64, and 0.87 for holes, against 0.92. Without silica, both were about twice as far off as predicting no change. Against internal photoemission, the conduction edges of insulators other than silica lay 0.5 eV too low on silicon, on average, and 0.5 eV too high on germanium. Barriers for holes were 0.7 eV too high on average, and Al₂O₃'s and HfO₂'s on silicon 0.9 to 2.3 eV too high. Nine of the alloy channels weren't compared, SiGe among them. The channel's gap, which the barrier for electrons subtracts, is unchecked, as are the density, the permittivity and the bonds.", "properties": {}}, "known_limit": "Where our DFT code holds a lanthanide's 4f shell in the core, it uses pslibrary's PAW files with an added f projector. That projector was set by agreement with VASP, so a repeat in VASP isn't wholly independent.", "caveats": ["The learned potential treated Er as Y. DFT has Er with its 4f shell in the core, so the edges leave out any 4f levels.", "By our own rule, a cell is partly crystallised if its cations' strongest Bragg peak is over half a perfect crystal's. Glassy ones have 0.15 to 0.4 of it, and some lie between.", "The hybrid's gaps of these glasses can miss those of real films by about 2 eV either way. Silica's is 9.9 eV against a measured 8.9 (Afanas'ev and Stesmans, 2000)."], "quench_ps": 13.8, "partly_crystallised": false, "density_g_cm3": 6.472, "optical_permittivity_zz": 4.797, "gap_ev": {"r2scan": 2.935, "hse06": 3.703, "dielectric_dependent_pbe0": 4.117, "dielectric_dependent_pbe0_with_vibrations": 3.919}, "cations": {"Er": {"anions_around": 5.783, "median_bond_angstrom": 2.272}, "Sc": {"anions_around": 5.478, "median_bond_angstrom": 2.13}}, "largest_force_left_ev_angstrom": 0.049, "structure_from_learned_potential": {"lattice_angstrom": [[11.507, 0.0, 0.0], [0.0, 11.507, 0.0], [0.0, 0.0, 11.507]], "sites_fractional": [["O", 0.5899, 0.4868, 0.6078], ["Sc", 0.3289, 0.9413, 0.244], ["Sc", 0.249, 0.567, 0.8664], ["O", 0.052, 0.0687, 0.0677], ["Er", 0.4536, 0.0446, 0.724], ["Er", 0.2199, 0.5015, 0.5902], ["Er", 0.7393, 0.3609, 0.5511], ["Er", 0.6194, 0.2888, 0.2757], ["Er", 0.0681, 0.7116, 0.303], ["Er", 0.8033, 0.8282, 0.3986], ["O", 0.5701, 0.3251, 0.9317], ["O", 0.6667, 0.4076, 0.1378], ["O", 0.8618, 0.555, 0.1817], ["Sc", 0.8981, 0.8511, 0.6529], ["O", 0.6438, 0.2392, 0.6648], ["O", 0.6388, 0.6424, 0.1075], ["O", 0.6062, 0.5584, 0.8466], ["Er", 0.9487, 0.32, 0.7889], ["O", 0.047, 0.5141, 0.4772], ["O", 0.8585, 0.4155, 0.9287], ["O", 0.0474, 0.3692, 0.1508], ["N", 0.1238, 0.5958, 0.1532], ["O", 0.5085, 0.7282, 0.5539], ["Er", 0.5377, 0.5053, 0.0153], ["Sc", 0.459, 0.1893, 0.9601], ["N", 0.242, 0.1141, 0.2902], ["O", 0.9461, 0.6866, 0.7335], ["O", 0.2042, 0.7365, 0.9143], ["N", 0.9104, 0.8008, 0.23], ["N", 0.2831, 0.2538, 0.0267], ["N", 0.3954, 0.8014, 0.1385], ["O", 0.3607, 0.0376, 0.0855], ["Sc", 0.9106, 0.6068, 0.564], ["Sc", 0.8117, 0.7215, 0.1076], ["Sc", 0.6264, 0.0361, 0.1873], ["Sc", 0.2662, 0.6897, 0.0885], ["O", 0.4546, 0.2329, 0.3664], ["N", 0.4695, 0.8182, 0.7796], ["O", 0.2314, 0.8942, 0.6077], ["Sc", 0.9679, 0.053, 0.9045], ["O", 0.9869, 0.0403, 0.3112], ["Er", 0.8896, 0.9783, 0.1622], ["Sc", 0.3934, 0.4261, 0.3827], ["O", 0.5715, 0.4578, 0.3574], ["N", 0.3965, 0.2125, 0.7915], ["O", 0.0911, 0.1748, 0.844], ["O", 0.5568, 0.0473, 0.8994], ["Sc", 0.5636, 0.779, 0.1979], ["Er", 0.5208, 0.3537, 0.7464], ["O", 0.8958, 0.6513, 0.9697], ["Sc", 0.2183, 0.0858, 0.9926], ["Er", 0.9594, 0.4506, 0.315], ["Er", 0.4741, 0.6191, 0.7143], ["N", 0.2875, 0.9847, 0.8531], ["O", 0.6913, 0.1986, 0.4302], ["Er", 0.4473, 0.8992, 0.9728], ["Sc", 0.7219, 0.9724, 0.9225], ["O", 0.4027, 0.0754, 0.5416], ["Er", 0.7417, 0.2756, 0.0061], ["N", 0.0146, 0.9353, 0.7726], ["N", 0.9483, 0.2721, 0.3683], ["Sc", 0.6971, 0.5484, 0.2556], ["Sc", 0.2976, 0.1743, 0.4496], ["O", 0.1242, 0.4592, 0.9288], ["N", 0.2132, 0.8363, 0.3446], ["N", 0.348, 0.4663, 0.7538], ["Sc", 0.8497, 0.1127, 0.4038], ["Er", 0.0526, 0.2876, 0.5277], ["O", 0.7644, 0.1509, 0.1497], ["O", 0.1063, 0.373, 0.6922], ["Er", 0.7691, 0.0946, 0.6758], ["O", 0.1432, 0.1218, 0.5346], ["O", 0.3342, 0.3848, 0.229], ["Er", 0.0709, 0.1899, 0.2257], ["Er", 0.2386, 0.3124, 0.8311], ["Sc", 0.6354, 0.6211, 0.4882], ["Er", 0.7964, 0.5741, 0.8196], ["Er", 0.0878, 0.9525, 0.449], ["Er", 0.1582, 0.043, 0.7119], ["N", 0.6592, 0.7076, 0.3314], ["O", 0.2763, 0.6706, 0.6726], ["N", 0.8162, 0.137, 0.8742], ["Sc", 0.3615, 0.2076, 0.1939], ["Er", 0.0141, 0.7796, 0.8885], ["O", 0.2578, 0.343, 0.4824], ["N", 0.6523, 0.8969, 0.0814], ["Sc", 0.2246, 0.4279, 0.0984], ["N", 0.344, 0.5477, 0.015], ["N", 0.7545, 0.7251, 0.5829], ["O", 0.3286, 0.5743, 0.448], ["O", 0.4989, 0.9744, 0.3084], ["Er", 0.3259, 0.762, 0.4946], ["Sc", 0.9874, 0.5094, 0.0505], ["O", 0.8864, 0.9039, 0.9825], ["O", 0.8905, 0.2397, 0.6237], ["O", 0.7453, 0.9914, 0.3132], ["Sc", 0.286, 0.8228, 0.7663], ["O", 0.9813, 0.7647, 0.4844], ["O", 0.854, 0.4677, 0.6756], ["Sc", 0.6225, 0.8333, 0.6583], ["Sc", 0.5482, 0.0764, 0.451], ["O", 0.7998, 0.5133, 0.4277], ["O", 0.7516, 0.9044, 0.7634], ["O", 0.6082, 0.9951, 0.5974], ["O", 0.5321, 0.1875, 0.1366], ["N", 0.8783, 0.9875, 0.5337]]}, "structure_after_r2scan": {"lattice_angstrom": [[11.224, 0.139, -0.028], [0.139, 11.585, -0.024], [-0.028, -0.024, 11.456]], "sites_fractional": [["O", 0.5839, 0.4869, 0.6044], ["Sc", 0.3278, 0.9446, 0.2459], ["Sc", 0.2528, 0.5706, 0.8691], ["O", 0.058, 0.0712, 0.0679], ["Er", 0.4525, 0.051, 0.729], ["Er", 0.2131, 0.5011, 0.5983], ["Er", 0.7346, 0.3625, 0.5505], ["Er", 0.6104, 0.2978, 0.2841], ["Er", 0.0698, 0.7109, 0.3091], ["Er", 0.8029, 0.8334, 0.3973], ["O", 0.5776, 0.3222, 0.9321], ["O", 0.6788, 0.3979, 0.1424], ["O", 0.8658, 0.5583, 0.1857], ["Sc", 0.8992, 0.851, 0.653], ["O", 0.6375, 0.2388, 0.6571], ["O", 0.6358, 0.6316, 0.1056], ["O", 0.6053, 0.5486, 0.8438], ["Er", 0.9392, 0.3099, 0.7841], ["O", 0.0432, 0.5059, 0.4825], ["O", 0.8582, 0.4127, 0.9269], ["O", 0.0505, 0.371, 0.1519], ["N", 0.126, 0.5947, 0.1596], ["O", 0.5017, 0.7283, 0.5538], ["Er", 0.5432, 0.4984, 0.0136], ["Sc", 0.4634, 0.1904, 0.9628], ["N", 0.2441, 0.1166, 0.2908], ["O", 0.9434, 0.6812, 0.7345], ["O", 0.2007, 0.7398, 0.918], ["N", 0.9136, 0.8013, 0.2338], ["N", 0.2857, 0.258, 0.028], ["N", 0.3881, 0.8095, 0.1343], ["O", 0.3703, 0.0437, 0.0822], ["Sc", 0.9046, 0.6058, 0.5659], ["Sc", 0.8086, 0.7244, 0.1126], ["Sc", 0.6261, 0.0274, 0.1835], ["Sc", 0.2639, 0.6919, 0.0903], ["O", 0.4513, 0.2381, 0.3751], ["N", 0.4695, 0.8109, 0.7834], ["O", 0.2252, 0.8949, 0.6046], ["Sc", 0.9706, 0.0524, 0.9039], ["O", 0.9949, 0.0465, 0.3111], ["Er", 0.9047, 0.9755, 0.1643], ["Sc", 0.3852, 0.4287, 0.3889], ["O", 0.5639, 0.4656, 0.3555], ["N", 0.3983, 0.217, 0.797], ["O", 0.0973, 0.1722, 0.8447], ["O", 0.5598, 0.0463, 0.8995], ["Sc", 0.557, 0.7679, 0.1897], ["Er", 0.5215, 0.3546, 0.7497], ["O", 0.8919, 0.6518, 0.9712], ["Sc", 0.2222, 0.0914, 0.9851], ["Er", 0.9643, 0.4524, 0.3151], ["Er", 0.4738, 0.6161, 0.7121], ["N", 0.2932, 0.9891, 0.846], ["O", 0.6916, 0.2028, 0.4253], ["Er", 0.4501, 0.9001, 0.9699], ["Sc", 0.7256, 0.9758, 0.9371], ["O", 0.3965, 0.0822, 0.5498], ["Er", 0.7475, 0.2703, 0.0044], ["N", 0.022, 0.9312, 0.7745], ["N", 0.9484, 0.2749, 0.3615], ["Sc", 0.6999, 0.5454, 0.2554], ["Sc", 0.2918, 0.1784, 0.4528], ["O", 0.1301, 0.4647, 0.9317], ["N", 0.212, 0.836, 0.3452], ["N", 0.3465, 0.4651, 0.755], ["Sc", 0.8568, 0.1177, 0.4092], ["Er", 0.0493, 0.2954, 0.5265], ["O", 0.765, 0.0962, 0.0834], ["O", 0.1024, 0.3675, 0.6949], ["Er", 0.7673, 0.0951, 0.6751], ["O", 0.1344, 0.1256, 0.5334], ["O", 0.3389, 0.3829, 0.2318], ["Er", 0.074, 0.1922, 0.2227], ["Er", 0.235, 0.3164, 0.8344], ["Sc", 0.6323, 0.6252, 0.4843], ["Er", 0.7981, 0.5669, 0.8239], ["Er", 0.0886, 0.9549, 0.4505], ["Er", 0.1563, 0.045, 0.7076], ["N", 0.6642, 0.7108, 0.3263], ["O", 0.2713, 0.6702, 0.6775], ["N", 0.8303, 0.1545, 0.8551], ["Sc", 0.3652, 0.2057, 0.1964], ["Er", 0.0089, 0.7767, 0.8872], ["O", 0.2511, 0.3465, 0.4874], ["N", 0.6463, 0.8808, 0.0778], ["Sc", 0.2299, 0.4303, 0.1007], ["N", 0.3511, 0.551, 0.0193], ["N", 0.7513, 0.7264, 0.5809], ["O", 0.313, 0.5754, 0.4541], ["O", 0.4979, 0.9842, 0.3122], ["Er", 0.3174, 0.7578, 0.5], ["Sc", 0.9893, 0.5116, 0.0526], ["O", 0.8949, 0.9026, 0.9846], ["O", 0.8854, 0.2359, 0.6106], ["O", 0.7564, 0.0013, 0.3038], ["Sc", 0.2808, 0.8246, 0.7685], ["O", 0.9784, 0.7571, 0.4834], ["O", 0.8473, 0.4618, 0.6767], ["Sc", 0.6192, 0.8348, 0.6633], ["Sc", 0.5453, 0.0842, 0.456], ["O", 0.7962, 0.5098, 0.4274], ["O", 0.7546, 0.9103, 0.7653], ["O", 0.6071, 0.9957, 0.5982], ["O", 0.5442, 0.1899, 0.1441], ["N", 0.8829, 0.9839, 0.5314]]}, "run_times": ["r²SCAN and HSE06 on the channel's crystal in our DFT code (8 atoms): 46 s on 16 vCPUs (Intel Xeon).", "melt, quench and vibrations of the glass with PET-MAD, 6 runs (106 atoms): 970 to 2,035 s each on 4 vCPUs (Intel Xeon).", "r²SCAN relaxation of the glass in our DFT code, 6 runs (106 atoms): 357 to 1,225 s each on 16 vCPUs (AMD EPYC, Intel Xeon).", "levels of the glass in our DFT code, once with HSE06 and twice with dielectric-dependent PBE0, 6 runs (106 atoms): 338 to 876 s each on 16 vCPUs (AMD EPYC, Intel Xeon).", "melt and quench of the insulator on the channel with PET-MAD, 10 runs (232 atoms): 722 to 2,014 s each on 16 vCPUs (AMD EPYC, Intel Xeon).", "r²SCAN relaxation of the stack in our DFT code, 10 runs (232 atoms): 380 to 943 s each on 16 vCPUs (AMD EPYC, Intel Xeon)."]}